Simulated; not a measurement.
{"formula": "C17H16OS", "space_group": "P-1", "property": "effective masses", "method": {"name": "r²SCAN+rVV10 without spin–orbit coupling or phonons, as the bare bands' conductivity masses, averaged over each edge's carriers at 300 K", "program": "The DFT code and BoltzTraP2 26.3.1"}, "notes": ["A carrier's mass is the harmonic mean over directions.", "The distance to the next band is the least at one k-point, among the states within 0.1 eV of the edge.", "A density-of-states mass gives the effective density of states at 300 K, and can lie under the conductivity mass where a band isn't parabolic.", "Values are capped at 50 mₑ. A heavier mass is only rough, and the interpolation's noise can make it far too light.", "Coordinates of k are in the reciprocal axes of the conventional cell.", "The remaining notes are on the crystal's structure and ground state.", "In a crystal of molecules, the gap in r²SCAN+rVV10 was typically 35 to 45% narrower than by G₀W₀ in our tests."], "values": {"electron_mass_mₑ": 6.2, "electron_masses_by_direction_mₑ": {"at 6° from a": 2.5, "at 12° from [011]": 16, "at 14° from [01−1]": 39}, "electron_density_of_states_mass_mₑ": 5.1, "effective_density_of_conduction_states_at_300_K_per_cm3": 2.9e+20, "conduction_bottom_at": "zone-boundary point k = (0.5, −0.5, 0)", "distance_to_the_next_conduction_band_eV": 0.04, "hole_mass_mₑ": 11, "hole_masses_by_direction_mₑ": {"along a": 3.9, "at 2° from the normal to the ac plane": "over 50", "at 5° from c": "over 50"}, "hole_density_of_states_mass_mₑ": 9.5, "effective_density_of_valence_states_at_300_K_per_cm3": 7.3e+20, "valence_top_at": "zone-boundary point k = (0.5, 0, −0.5)", "distance_to_the_next_valence_band_eV": 0.03}, "structure": {"cell": {"a": 5.704, "b": 9.487, "c": 12.901, "alpha": 101.99, "beta": 94.59, "gamma": 105.69}, "sites": [["C", "2i", -0.0062, 0.4865, 0.3204], ["C", "2i", -0.0058, 0.9057, 0.7532], ["C", "2i", 0.0006, 0.2679, 0.9771], ["C", "2i", 0.0411, 0.3879, 0.0657], ["C", "2i", 0.053, 0.1106, 0.663], ["C", "2i", 0.0605, 0.6095, 0.4218], ["C", "2i", 0.0937, 0.4648, 0.7787], ["C", "2i", 0.1231, 0.3063, 0.5487], ["C", "2i", 0.1497, 0.5932, 0.8769], ["C", "2i", 0.1443, 0.0349, 0.7314], ["C", "2i", 0.1949, 0.945, 0.3815], ["C", "2i", 0.2327, 0.8346, 0.056], ["C", "2i", 0.2275, 0.2464, 0.6378], ["C", "2i", 0.2522, 0.1499, 0.2931], ["C", "2i", 0.3465, 0.0743, 0.3595], ["C", "2i", 0.383, 0.6964, 0.9106], ["C", "2i", 0.4244, 0.8158, 0.9998], ["H", "2i", 0.0529, 0.6292, 0.2086], ["H", "2i", 0.0394, 0.2148, 0.4779], ["H", "2i", 0.0695, 0.8482, 0.8059], ["H", "2i", 0.1541, 0.6069, 0.6667], ["H", "2i", 0.1552, 0.4477, 0.3072], ["H", "2i", 0.1503, 0.2568, 0.9323], ["H", "2i", 0.2213, 0.4704, 0.0889], ["H", "2i", 0.2641, 0.9279, 0.1254], ["H", "2i", 0.278, 0.3859, 0.5265], ["H", "2i", 0.2709, 0.8902, 0.4358], ["H", "2i", 0.3362, 0.0783, 0.7674], ["H", "2i", 0.3699, 0.2527, 0.2789], ["H", "2i", 0.3895, 0.2154, 0.6129], ["H", "2i", 0.3929, 0.1053, 0.9752], ["H", "2i", 0.5349, 0.6832, 0.8681], ["H", "2i", 0.5375, 0.1186, 0.396], ["O", "2i", 0.254, 0.6359, 0.4803], ["S", "2i", 0.3616, 0.3984, 0.7581]], "relaxed_in": "r²SCAN+rVV10", "starting_structure": "a measured one from the Crystallography Open Database"}, "ground_state": {"method": "r²SCAN+rVV10", "program": "dft", "energy_above_hull_meV_per_atom": 154, "magnetic_order": "none"}, "notes_on_the_results": {"notes": ["The valence band comes within 0.02 eV of its top at the zone-boundary point k = (0.5, −0.5, 0) too.", "Holes, whose edge lies at the zone-boundary point k = (0.5, 0, −0.5): 3.93 mₑ along a, 130 at 2° from the normal to the ac plane and 240 at 5° from c, with a harmonic mean of 11.2. Their band comes within 0.02 eV of that edge at the zone-boundary point k = (0.5, −0.5, 0), where the gap counts as direct. Their density-of-states mass, with all bands and valleys, is 9.50 mₑ. At the edge's own wavevector, the next band lies 0.06 eV lower. Among the states within 0.1 eV of the edge, that vertical distance falls to about 0.03 eV.", "The remaining notes are on the crystal's structure and ground state.", "Its volume ends 7% smaller than in the measured structure from which it began. The calculation leaves out thermal and zero-point expansion."], "on_the_method": {"known_error": "We have no test on crystals of molecules or on bands as narrow as its electrons' and holes', whose masses depend strongly on the functional, and whose real carriers often hop as small polarons."}}, "run_times": {"this_property": ["r²SCAN+rVV10 single point with band energies, 5 runs (70 atoms, 16 k-points): from 19 s (bands at 1 k-point) to 61 s (bands at 320 k-points) on 16 vCPUs, summing to 3.3 min.", "BoltzTraP2, band interpolation and Boltzmann transport (70 atoms, 6 bands, 194 irreducible k-points): 3 s on 4 vCPUs (Intel Xeon).", "Together these used 53 vCPU-minutes."]}}